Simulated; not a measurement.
{"formula": "POBr3", "space_group": "Pnma", "property": "spin–orbit splittings at the band edges", "method": {"name": "r²SCAN with spin–orbit coupling", "program": "dft", "known_error": "In our tests on 11 semiconductors with no atom heavier than tellurium, r²SCAN's split-off energies were typically 5% under the measured ones (in Carrier and Wei, arXiv:cond-mat/0403409), while its gaps are usually too narrow, and its spin splittings have had only one test against measurement (Sakano et al., arXiv:1205.3005)."}, "notes": ["The bands, and so the gap, were made self-consistent with spin–orbit coupling, with no atom moved.", "The crystal has an inversion, which with time reversal keeps every level twofold, so no band's spins are split.", "Coordinates of k are in the reciprocal axes of the conventional cell.", "The remaining notes are on the crystal's structure and ground state.", "In a crystal of molecules, the gap in r²SCAN+rVV10 was typically 35 to 45% narrower than by G₀W₀ in our tests."], "structure": {"cell": {"a": 9.136, "b": 9.71, "c": 6.142}, "sites": [["P", "4c", 0.1954, 0.25, 0.1317], ["O", "4c", 0.3406, 0.25, 0.0292], ["Br", "4c", 0.0185, 0.25, 0.8949], ["Br", "8d", 0.1573, 0.0716, 0.3389]], "relaxed_in": "r²SCAN+rVV10", "starting_structure": "a calculated one from the Materials Project"}, "values": {"r²SCAN_gap_without_the_coupling_eV": 3.53, "r²SCAN_gap_with_the_coupling_eV": 3.49, "valence_top_at": "near k = (0, 0, 0.29)", "conduction_bottom_at": "Γ", "valence_spin_splitting_meV": 0, "valence_spin_splitting_coefficient_α_eV_Å": 0, "conduction_spin_splitting_meV": 0, "conduction_spin_splitting_coefficient_α_eV_Å": 0}, "ground_state": {"method": "r²SCAN+rVV10", "program": "dft", "energy_above_hull_meV_per_atom": 3, "magnetic_order": "none"}, "notes_on_the_results": {"notes": ["Without the coupling, neither edge is a threefold level that lies clear of the other bands, so no split-off energy is given.", "The remaining notes are on the crystal's structure and ground state.", "The crystal's relaxation began in space group Pna2_1 with 20 atoms in the primitive cell, and ended within 0.03 Å of the higher symmetry of space group Pnma."]}, "run_times": {"this_property": ["r²SCAN single point, 2 runs (20 atoms): 17 s (72 k-points) and 19 s (16 k-points) on 4 vCPUs (Intel Xeon).", "r²SCAN single point with band energies, 2 runs (20 atoms, 16 k-points): 12 s (bands at 19 k-points) and 21 s (bands at 58 k-points) on 16 vCPUs (Intel Xeon).", "r²SCAN+SOC single point with band energies (20 atoms, 16 k-points, with a search for the band edges over many further k-points): 19 s on 16 vCPUs (Intel Xeon).", "Together these used 16 vCPU-minutes."]}}